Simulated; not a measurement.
{"formula": "BiHgN", "space_group": "P-1", "property": "Seebeck coefficient against doping and temperature", "of": {"carriers": "electrons"}, "method": {"name": "Boltzmann equation at a constant relaxation time, on r²SCAN's bands with spin–orbit coupling and without rVV10", "program": "The DFT code and BoltzTraP2 26.3.1", "known_error": "In our tests on six undoped semimetals at 300 K, it had the wrong sign in four, and missed the measured coefficients by 9 to 177 μV/K. In later tests with the DFT code on ScAs and WSi₂, whose bands overlap by over 1 eV, it had the right signs, and missed their small coefficients by up to 7 μV/K. Our only test on a doped crystal whose bands overlap by over 0.1 eV in r²SCAN was Cu₃SbSe₄, which is really a semiconductor, and there it missed measured coefficients by up to 340 μV/K."}, "notes": ["Each mass is that of one parabolic band with as many electrons and the same conductivity or Seebeck coefficient. Those are of the electrons alone, and count the undoped crystal's own among them. The Seebeck mass is null where no such band was found.", "While one sign of carrier conducts, the coefficient depends on how the relaxation time changes with energy, and not on its length. The second set of values has scattering in proportion to the density of states, which in doped crystals missed measurements by more, nearly always falling short, and sometimes had the wrong sign. Among undoped semimetals it had the measured sign in CoSi, NbP, NbAs, TaAs and ScAs, but on r²SCAN's bands not in Fe₂VAl.", "Doping only moves the Fermi level in the static crystal's bands, which is crude at 10²¹ per cm³. Phonon drag and polarons are left out, and whether the crystal can be so doped or so heated isn't calculated."], "caution": "Some of these results are doubtful; see the notes after them.", "values": {"seebeck_coefficient_microvolt_per_K": null}, "structure": {"cell": {"a": 3.345, "b": 9.539, "c": 11.54, "alpha": 80.81, "beta": 92.31, "gamma": 84.49}, "sites": [["Bi", "2i", -0.2078, 0.3354, 0.2781], ["Bi", "2i", 0.3312, 0.3454, 0.7722], ["Hg", "2i", 0.1153, 0.3407, 0.5223], ["Hg", "2i", 0.247, 0.3544, 0.035], ["N", "2i", 0.0224, 0.9971, 0.0477], ["N", "2i", 0.4781, 0.0031, 0.4523]], "relaxed_in": "r²SCAN+rVV10", "starting_structure": "a calculated one from the Alexandria database"}, "ground_state": {"method": "r²SCAN+rVV10", "program": "dft", "energy_above_hull_meV_per_atom": 128, "magnetic_order": "none"}, "notes_on_the_results": {"notes": ["The interpolation misses further points by about 22 meV, which is more than our check allows. So the figures are only a guide, and aren't counted as this crystal's values.", "The undoped crystal's own electrons and holes change the coefficient by 10 μV/K or more up to 10²¹ per cm³ at 300 K, up to 10²¹ at 600 K and up to 10²¹ at 900 K, and the second set's often at heavier doping and lower temperature too. Those values, of which some even have their sign reversed, hang on the overlap, and on giving electrons and holes the same relaxation time. r²SCAN can close a real gap.", "The bands have an overlap of 1.91 eV, against an overlap of 2.28 eV without spin–orbit coupling. A narrow gap or an overlap can change much with the method, and these results with it.", "Within 0.3 eV of their bottom, the conduction bands have minima at a point near k = (0.37, 0.12, −0.28) (2 valleys), at the zone-boundary point k = (0.5, 0, −0.5) (one valley, 0.06 eV higher), at a point near k = (0.35, −0.23, 0.17) (2 valleys, 0.24 eV higher) and at a point near k = (0.35, 0.25, 0.17) (2 valleys, 0.26 eV higher). Here k is in the reciprocal axes of the conventional cell. Valleys with a barrier of under 15 meV between them count as one.", "BoltzTraP2 interpolated the bands from 597 k-points that symmetry leaves distinct, and misses further points in and around the overlap by about 22 meV.", "If the real crystal has a gap, even HSE06 may leave it too narrow or closed, since the structure was relaxed without one, which can move the bonds that set it.", "The undoped values hang on the overlap, and the coefficient above all on the assumption that electrons and holes have the same relaxation time. At 300, 600 and 900 K the two sets disagree even in its sign, so the bands alone don't settle it.", "The values without an axis are for grains of all orientations side by side. In so low a symmetry the axes are the conductivity's principal ones, which are found anew at each doping and temperature. It can conduct under 5% as well along the third as it does at best, so the coefficient there is of little use, and a few carriers of the other sign can set it.", "No doping that was calculated gives the coefficient the carriers' own sign, so they have no power factor.", "The remaining notes are on the crystal's structure and ground state.", "The crystal's relaxation moved far from the starting structure.", "Spin–orbit coupling takes the ground state's density of states at the Fermi level from 0.17 to 0.26 per eV per atom."]}, "run_times": {"this_property": ["r²SCAN single point (12 atoms, 24 k-points): 13 s on 4 vCPUs (AMD EPYC).", "r²SCAN single point (12 atoms, 288 k-points): 26 s on 16 vCPUs (AMD EPYC).", "r²SCAN single point with band energies (12 atoms, 144 k-points, bands at 379 k-points): 49 s on 16 vCPUs (AMD EPYC).", "r²SCAN+SOC single point with band energies, 5 runs (12 atoms, 144 k-points): from 66 s (bands at 62 k-points) to 99 s (bands at 150 k-points) on 16 vCPUs (AMD EPYC), summing to 7.3 min.", "BoltzTraP2, band interpolation and Boltzmann transport (12 atoms, 14 bands, 597 irreducible k-points): 8 s on 4 vCPUs (AMD EPYC).", "BoltzTraP2, band interpolation and search for valleys (12 atoms, 14 bands, 597 irreducible k-points): 4 s on 4 vCPUs (AMD EPYC).", "Together these used 2.3 vCPU-hours."]}}